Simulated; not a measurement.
{"formula": "Sr2AuGaN", "space_group": "P2_1/m", "property": "Mössbauer parameters", "of": {"nucleus": "197Au"}, "method": {"name": "r²SCAN", "program": "dft", "known_error": "Those of linear gold(I) were 11 to 38% too small, and those of square-planar gold(III) up to 1.9 mm/s off, most of all where the measured one is near zero."}, "notes": ["Spin–orbit coupling is left out, which can move the gradients at and beside Au. In our tests it moved some heavy elements' by next to nothing, and Bi's in Bi₂Se₃ by over half.", "The line was fitted to shifts from −1.47 to +2.45 mm/s, so one outside that range may be further off."], "values": {"sites": {"Au": {"isomer_shift_mm_per_s": null, "quadrupole_splitting_mm_per_s": 3.33, "Vzz_1e21_V_per_m2": 30.8, "asymmetry": 0.34, "Vzz_axis": "at 88° to its shortest bond (to Ga)"}}}, "structure": {"cell": {"a": 7.269, "b": 4.098, "c": 8.322, "beta": 108.07}, "sites": [["Sr", "2e", 0.1802, 0.25, 0.3891], ["Sr", "2e", 0.191, 0.25, 0.9525], ["Au", "2e", 0.6729, 0.25, 0.2979], ["Ga", "2e", 0.553, 0.25, 0.748], ["N", "2e", 0.8232, 0.25, 0.832]], "relaxed_in": "r²SCAN", "starting_structure": "a calculated one from the Alexandria database"}, "ground_state": {"method": "r²SCAN", "program": "dft", "energy_above_hull_meV_per_atom": 51, "magnetic_order": "none"}, "notes_on_the_results": {"notes": ["The parameters are for atoms at rest. Velocities are for the γ ray of 77.3 keV. The splitting has the sign of eQVzz, for the ground level's tabulated quadrupole moment Q of +547 mb (Stone, IAEA, INDC(NDS)-0833, 2021).", "At Au the isomer shift comes out as +6.25 mm/s.", "By Löwdin's projections in the DFT code, Au's d orbitals hold 9.64 electrons, and dxy + dx²−y² − (dxz + dyz)/2 − dz² is −0.04, with z along the axis of Vzz. These counts move charge from anions to cations, so they compare only between sites with like neighbours, and to about 0.03 electron. A positive imbalance makes Vzz more positive, but uneven p orbitals, which aren't counted, often outweigh it.", "The isomer shift is against a source in Pt, from the density at the nucleus by a straight line that is fitted to the measured shifts of 12 sites. It misses those by nearly a fifth of their range, so the shift isn't given as a value."]}, "run_times": {"this_property": ["r²SCAN single point with electric field gradients (10 atoms, 1,680 k-points): 86 s on 16 vCPUs (Intel Xeon).", "r²SCAN single point with electric field gradients on a coarser k-mesh as a check (10 atoms, 792 k-points): 56 s on 4 vCPUs (Intel Xeon).", "r²SCAN single point (10 atoms, 360 k-points): 34 s on 16 vCPUs (Intel Xeon).", "Together these used 36 vCPU-minutes."]}}